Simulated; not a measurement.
{"formula": "CdZnTe2", "space_group": "Cm", "property": "point defect", "of": {"defect": "Li on Cd's site", "site": ["Cd", "2a", 0.2414, 0, 0.9093]}, "method": {"name": "HSE06 supercell at one k-point, with the atoms held where r²SCAN+rVV10 left them after a search in PBEsol, and corrected for its size", "program": "VASP 6.6.1, with our DFT code for the band gap and the permittivities, and pydefect 0.10.1 for the correction"}, "notes": ["The remaining notes are on the crystal's structure and ground state.", "The gap in r²SCAN+rVV10 is typically 20 to 30% too narrow, by our tests.", "With spin–orbit coupling a gap in r²SCAN+rVV10 is usually too narrow, so it needn't be nearer the real one than the gap without."], "caution": "Some of these results are doubtful; see the notes after them.", "values": {"stable_charges": null, "transition_levels": null}, "structure": {"cell": {"a": 16.469, "b": 4.433, "c": 7.714, "beta": 117.39}, "sites": [["Cd", "2a", 0, 0, 0], ["Cd", "2a", 0.2414, 0, 0.9093], ["Zn", "2a", 0.4921, 0, 0.4873], ["Zn", "2a", 0.7496, 0, 0.4172], ["Te", "2a", 0.0501, 0, 0.6985], ["Te", "2a", 0.3097, 0, 0.3185], ["Te", "2a", 0.5676, 0, 0.248], ["Te", "2a", 0.8088, 0, 0.7966]], "relaxed_in": "r²SCAN+rVV10", "starting_structure": "a calculated one from the Alexandria database"}, "ground_state": {"method": "r²SCAN+rVV10", "program": "our DFT code", "energy_above_hull_meV_per_atom": 19, "magnetic_order": "none"}, "notes_on_the_results": {"notes": ["Charges from +1 to −1 were calculated, in a supercell of 48 atoms whose images lie 10.6 Å apart. There, at one mean-value k-point, away from Γ, VASP relaxed nine defect structures with PBEsol, and then, with r²SCAN+rVV10, the best at each charge that the defect held. A relaxation stops, often at its first step in the second functional, once it is predicted to gain under 4 meV more in the first or 8 meV in the second, and that gain is counted. One that runs out of steps may have up to 50 meV left. The size correction (after Kumagai and Oba) uses a static permittivity of 10.0 to 10.6 by axis. Of two sites it is on the one that is lowest at a charge of −1, by 0.01 eV in PBEsol. Its other charges were started only there, and on another site its levels may differ.", "VASP then ran HSE06 on four of the defect's structures and on the perfect cell, with the atoms held. Those are the states that were stable in r²SCAN or might become so, and the hybrid hasn't tested any other charge. The valence-band top is the perfect cell's highest level, moved by r²SCAN's step from its k-point to the true top, and the gap of 1.8 eV is HSE06's by our DFT code. These values leave out spin–orbit coupling, which narrows the ground state's gap by 0.25 eV.", "Its levels in HSE06 aren't settled, since not every run finished soundly.", "Counting from the valence-band top, the study from r²SCAN+rVV10's energies, in the same gap, has (0/−1) shallow, about 0.066 eV from the valence-band top by a hydrogen-like model.", "These further numbers aren't settled. By HSE06's own states, at 0 and −1, (0/−1) lies 0.09 eV inside the valence band, and the charge is −1 throughout the gap. At a charge of 0 another structure lies 0.16 eV lower, but there a carrier has a wide orbital, which in so small a cell gains too much by exchange with itself.", "The remaining notes are on the crystal's structure and ground state.", "Another structure of this formula, one from the Materials Project in space group I-42d, lies 15 meV per atom below the crystal."], "on_the_method": {"known_error": "Only two deep acceptors' levels were checked, which were 0.06 and 0.13 eV deeper than measured."}}, "run_times": {"this_property": ["Our DFT code, r²SCAN single point, 2 runs (8 atoms): 11 s (45 k-points) and 26 s (160 k-points) on 4 vCPUs (AMD EPYC).", "Our DFT code, r²SCAN single point with band energies, 2 runs (8 atoms, 45 k-points): 12 s (bands at 5 k-points) and 32 s (bands at 92 k-points) on 4 vCPUs (AMD EPYC).", "Our DFT code, HSE06 single point (8 atoms, 72 k-points): 2.5 min on 16 vCPUs (AMD EPYC).", "Our DFT code, r²SCAN single point with band energies (8 atoms, 80 k-points, bands at 4 k-points): 19 s on 4 vCPUs (AMD EPYC).", "Our DFT code, r²SCAN DFPT Γ-point phonons, permittivity and Born charges with their ground state (8 atoms, 96 k-points, 450-point k-mesh for the density and further k-points of its own for the field's response): 2.1 min on 16 vCPUs (AMD EPYC).", "pydefect, finite-size charge corrections, 13 runs: 2 to 3 s each on 4 vCPUs (AMD EPYC), summing to 31 s.", "Its runs, timed or not, include those on the perfect crystal, and the semilocal search for the defect's structures."]}}